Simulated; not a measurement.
{"material": "In₂Se₃-tet on PbBi₂Te₄", "family": "stacked monolayers of unlike semiconductors", "design": {"first": "PbBi2Te4", "second": "In2Se3-tet"}, "what": "The band offsets of one monolayer on another. The barrier for an electron is the second sheet's conduction edge less the first's, and for a hole the first's valence edge less the second's. Where a sheet's two faces are of different elements, the one named last faces the other sheet. A polar sheet's free structure may be given either way up. No sheet's stability was tested. Structures are Cartesian, in Å.", "method": "The programs are VASP 6.6.1 (our patched build r9) and our DFT code, both without spin polarisation. Each free sheet is relaxed in r²SCAN+rVV10 in VASP, within its structure type, after a rough relaxation in PBEsol. Its band edges against the vacuum are from HSE06 in VASP, plus a shift by spin–orbit coupling. Its r²SCAN edges, which are given for comparison, are also VASP's, without the coupling. For PbBi₂Te₄, the spin–orbit shift is the difference between HSE06's bands with and without the coupling, in our DFT code. That sheet's bands are then interpolated onto a finer k-mesh, with the help of r²SCAN's bands with the coupling, also from our DFT code. For In₂Se₃-tet, the spin–orbit shift is from r²SCAN in VASP. The rise in the vacuum level across In₂Se₃-tet is from HSE06 in VASP, without the coupling. A slightly strained common cell gives the spacing, the binding and the dipole that joining makes, which is added to the offsets. The stack is relaxed in r²SCAN+rVV10 in VASP, with no dipole correction, and then in our DFT code, with a dipole correction, to forces of 0.03 eV/Å. Its binding and dipole are from single points in r²SCAN+rVV10 in our DFT code, with a dipole correction and without spin–orbit coupling. The common cell stands for a twisted or incommensurate stack, on which the spacing and binding depend. The sheets' mixing of states and screening of each other are left out, as are excitons, and an alloy is one ordered cell. The check against measurements used only VASP, with spin–orbit shifts from r²SCAN, so the steps in our DFT code are untested against measurement.", "check_against_measurements": {"summary": "No barrier for electrons was scored against a measurement in this family. Five between dichalcogenides of Mo, W or Pt were missed by 0.07 eV on average (Baranowski 2017, Li 2021, Catanzaro 2023, Zhao 2024, Zhang 2025). The one that was found for another sheet, from MoS₂ into BN, is converted from two measurements for holes that disagree (Xing 2020, Huberich 2026), and the calculation is 1.3 eV under their mean. The barrier for holes failed its check, mostly through doubtful measurements that it missed by up to 2.8 eV, as from WSe₂ into SnS₂ (Zribi 2019). It was 0.4 to 0.5 eV too small into BN from three dichalcogenides (Ulstrup 2019, Sushko 2020, Magorrian 2022), and 0.4 too large from MoSe₂ into PbI₂ (Xiao 2020). From WS₂ into GaS it is 0.97 eV, against 0.58 for stoichiometric GaS and 0.92 for a sulphur-poor film (Lu 2021). The least change below is a guess from those misses. No binding energy was checked.", "properties": {"barrier for electrons": {"bar": "unchecked", "least_change_taken_as_resolved": "0.6 eV"}}, "failed": {"barrier for holes": "an error in a change of 1.12 eV, against a bar of 0.35 and 1.07 for predicting no change, mostly through three doubtful measurements among nine"}}, "caution": "Some of these results are doubtful; see the notes after them.", "first": {"name": "PbBi2Te4", "formula": "PbBi2Te4", "structure_type": "seven planes, like GeBi₂Te₄", "edges_against_the_facing_vacuum_eV": {"r2SCAN": {"valence": -5.625, "conduction": -4.274}, "HSE06": {"valence": -5.757, "conduction": -4.276}, "HSE06_with_spin_orbit_shift": {"valence": -5.534, "conduction": -5.085}}, "edges_in_this_cell's_zone": ["0.12 Å⁻¹ from Γ", "Γ"], "gap_eV": 0.449, "least_direct_gap_eV": 0.602, "vacuum_rise_from_far_to_facing_side_eV": 0.0, "before_relaxing": {"symbols": ["Bi", "Te", "Te", "Pb", "Te", "Bi", "Te"], "cell": [[4.467684, -0.0, 0.0], [-2.233842, 3.869128, 0.0], [0.0, 0.0, 25.323528]], "positions": [[0.0, -0.0, 16.65275], [0.0, 2.579418, 14.619537], [2.233842, 1.289709, 18.323528], [2.233842, 1.289709, 12.661764], [0.0, 0.0, 10.703991], [0.0, 2.579418, 8.670778], [2.233842, 1.289709, 7.0]]}, "relaxed": {"symbols": ["Bi", "Te", "Te", "Pb", "Te", "Bi", "Te"], "cell": [[4.429005, 0.0, 0.0], [-2.214503, 3.835631, 0.0], [0.0, 0.0, 25.330709]], "positions": [[2.214503, 3.835631, 16.651741], [0.0, 2.557087, 14.618971], [2.214503, 1.278544, 18.330709], [2.214503, 1.278544, 12.665354], [4.429005, 0.0, 10.711737], [0.0, 2.557087, 8.678968], [2.214503, 1.278544, 7.0]]}}, "second": {"name": "In2Se3-tet", "formula": "In2Se3", "structure_type": "the polar α form, whose octahedral In is nearer the other sheet for oct, and whose tetrahedral In for tet", "edges_against_the_facing_vacuum_eV": {"r2SCAN": {"valence": -5.31, "conduction": -4.104}, "HSE06": {"valence": -5.556, "conduction": -3.999}, "HSE06_with_spin_orbit_shift": {"valence": -5.501, "conduction": -3.997}}, "edges_in_this_cell's_zone": ["Γ", "Γ"], "gap_eV": 1.504, "least_direct_gap_eV": 1.504, "vacuum_rise_from_far_to_facing_side_eV": -1.433, "before_relaxing": {"symbols": ["Se", "In", "Se", "In", "Se"], "cell": [[4.0348, 0.0, 0.0], [-2.0174, 3.494239, 0.0], [0.0, 0.0, 20.217328]], "positions": [[0.0, 0.0, 7.0], [0.0, 2.329493, 8.199109], [0.0, 2.329493, 10.819109], [2.0174, 1.164746, 12.018218], [0.0, 0.0, 13.217328]]}, "relaxed": {"symbols": ["Se", "In", "Se", "In", "Se"], "cell": [[4.032916, 0.0, 0.0], [-2.016458, 3.492607, 0.0], [0.0, 0.0, 20.744168]], "positions": [[0.0, 0.0, 7.0], [-0.0, 2.328405, 8.237844], [-0.0, 2.328405, 10.748834], [2.016458, 1.164202, 12.42927], [0.0, 0.0, 13.744168]]}}, "alignment": "type II, with electrons in PbBi₂Te₄ and holes in In₂Se₃-tet, 0.42 eV apart", "barriers_from_first_into_second_eV": {"electron": 1.081, "hole": -0.026}, "stack": {"principal_strains": [[0.0164, 0.0164], [-0.0156, -0.0156]], "spacing_A": 3.512, "rigid_binding_meV_per_A2": 12.63, "rise_of_second_sheet_by_the_dipole_eV": -0.007, "before_relaxing": {"symbols": ["Bi", "Te", "Te", "Pb", "Te", "Bi", "Te", "Bi", "Te", "Te", "Pb", "Te", "Bi", "Te", "Bi", "Te", "Te", "Pb", "Te", "Bi", "Te", "Bi", "Te", "Te", "Pb", "Te", "Bi", "Te", "Bi", "Te", "Te", "Pb", "Te", "Bi", "Te", "Bi", "Te", "Te", "Pb", "Te", "Bi", "Te", "Bi", "Te", "Te", "Pb", "Te", "Bi", "Te", "Se", "In", "Se", "In", "Se", "Se", "In", "Se", "In", "Se", "Se", "In", "Se", "In", "Se", "Se", "In", "Se", "In", "Se", "Se", "In", "Se", "In", "Se", "Se", "In", "Se", "In", "Se", "Se", "In", "Se", "In", "Se", "Se", "In", "Se", "In", "Se", "Se", "In", "Se", "In", "Se"], "cell": [[11.909918, 0.0, 0.0], [5.954959, 10.314291, 0.0], [0.0, 0.0, 35.503877]], "positions": [[11.059209, 4.42041, 16.651741], [11.909918, 6.876194, 14.618971], [9.357793, 6.385037, 18.330709], [9.357793, 6.385037, 12.665354], [6.805668, 5.893881, 10.711737], [11.909918, 6.876194, 8.678968], [9.357793, 6.385037, 7.0], [3.402833, 2.94694, 16.651741], [4.253542, 5.402724, 14.618971], [13.611335, 4.911567, 18.330709], [13.611335, 4.911567, 12.665354], [11.05921, 4.420411, 10.711737], [4.253542, 5.402724, 8.678968], [13.611335, 4.911567, 7.0], [7.656375, 1.47347, 16.651741], [8.507084, 3.929254, 14.618971], [5.954959, 3.438096, 18.330709], [5.954959, 3.438096, 12.665354], [3.402834, 2.94694, 10.711737], [8.507084, 3.929254, 8.678968], [5.954959, 3.438096, 7.0], [-1e-06, -1e-06, 16.651741], [12.760626, 2.455784, 14.618971], [10.208501, 1.964626, 18.330709], [10.208501, 1.964626, 12.665354], [7.656376, 1.47347, 10.711737], [12.760626, 2.455784, 8.678968], [10.208501, 1.964626, 7.0], [10.208501, 8.84082, 16.651741], [5.10425, 0.982313, 14.618971], [2.552125, 0.491156, 18.330709], [2.552125, 0.491156, 12.665354], [-0.0, 0.0, 10.711737], [5.10425, 0.982313, 8.678968], [2.552125, 0.491156, 7.0], [14.462043, 7.36735, 16.651741], [15.312751, 9.823135, 14.618971], [12.760626, 9.331977, 18.330709], [12.760626, 9.331977, 12.665354], [10.208501, 8.840821, 10.711737], [15.312751, 9.823135, 8.678968], [12.760626, 9.331977, 7.0], [6.805667, 5.89388, 16.651741], [7.656376, 8.349664, 14.618971], [5.104251, 7.858507, 18.330709], [5.104251, 7.858507, 12.665354], [14.462043, 7.367351, 10.711737], [7.656376, 8.349664, 8.678968], [5.104251, 7.858507, 7.0], [4.279973, 7.046194, 21.759709], [6.264959, 5.900162, 22.997553], [6.264959, 5.900162, 25.508543], [4.279973, 4.75413, 27.188979], [4.279973, 7.046194, 28.503877], [8.249946, 7.046194, 21.759709], [10.234932, 5.900162, 22.997553], [10.234932, 5.900162, 25.508543], [8.249945, 4.75413, 27.188979], [8.249946, 7.046194, 28.503877], [12.219918, 7.046194, 21.759709], [14.204905, 5.900162, 22.997553], [14.204905, 5.900162, 25.508543], [12.219918, 4.75413, 27.188979], [12.219918, 7.046194, 28.503877], [2.294986, 3.608097, 21.759709], [4.279973, 2.462065, 22.997553], [4.279973, 2.462065, 25.508543], [2.294986, 1.316033, 27.188979], [2.294986, 3.608097, 28.503877], [6.264959, 3.608097, 21.759709], [8.249946, 2.462065, 22.997553], [8.249946, 2.462065, 25.508543], [6.264959, 1.316033, 27.188979], [6.264959, 3.608097, 28.503877], [10.234932, 3.608097, 21.759709], [12.219918, 2.462065, 22.997553], [12.219918, 2.462065, 25.508543], [10.234931, 1.316033, 27.188979], [10.234932, 3.608097, 28.503877], [0.31, 0.17, 21.759709], [8.249946, 9.338259, 22.997553], [8.249946, 9.338259, 25.508543], [6.264959, 8.192227, 27.188979], [0.31, 0.17, 28.503877], [4.279973, 0.17, 21.759709], [12.219919, 9.338259, 22.997553], [12.219919, 9.338259, 25.508543], [10.234932, 8.192227, 27.188979], [4.279973, 0.17, 28.503877], [8.249945, 0.17, 21.759709], [16.189891, 9.338259, 22.997553], [16.189891, 9.338259, 25.508543], [14.204904, 8.192227, 27.188979], [8.249945, 0.17, 28.503877]]}, "relaxed": {"symbols": ["Bi", "Te", "Te", "Pb", "Te", "Bi", "Te", "Bi", "Te", "Te", "Pb", "Te", "Bi", "Te", "Bi", "Te", "Te", "Pb", "Te", "Bi", "Te", "Bi", "Te", "Te", "Pb", "Te", "Bi", "Te", "Bi", "Te", "Te", "Pb", "Te", "Bi", "Te", "Bi", "Te", "Te", "Pb", "Te", "Bi", "Te", "Bi", "Te", "Te", "Pb", "Te", "Bi", "Te", "Se", "In", "Se", "In", "Se", "Se", "In", "Se", "In", "Se", "Se", "In", "Se", "In", "Se", "Se", "In", "Se", "In", "Se", "Se", "In", "Se", "In", "Se", "Se", "In", "Se", "In", "Se", "Se", "In", "Se", "In", "Se", "Se", "In", "Se", "In", "Se", "Se", "In", "Se", "In", "Se"], "cell": [[11.909918, 0.0, 0.0], [5.954959, 10.314291, 0.0], [0.0, 0.0, 35.663706]], "positions": [[11.027756, 4.382003, 16.617888], [11.879805, 6.846675, 14.627651], [9.344349, 6.328142, 18.259097], [9.326847, 6.351499, 12.688903], [6.774132, 5.858925, 10.767603], [11.876329, 6.845007, 8.757912], [9.32467, 6.351915, 7.118008], [3.354514, 2.913719, 16.605686], [4.219756, 5.377466, 14.621066], [13.573903, 4.896012, 18.259281], [13.577, 4.881729, 12.686192], [11.028613, 4.389289, 10.76033], [4.219309, 5.370638, 8.757366], [13.57993, 4.879782, 7.118101], [7.624585, 1.428214, 16.615288], [8.475991, 3.890856, 14.615183], [5.902084, 3.397115, 18.220176], [5.919969, 3.403661, 12.689554], [3.370335, 2.916074, 10.763676], [8.474352, 3.897074, 8.756304], [5.921257, 3.4064, 7.11926], [17.835934, 10.289703, 16.609279], [12.726938, 2.426349, 14.588372], [10.177306, 1.914618, 18.267161], [10.175223, 1.929797, 12.684106], [7.617983, 1.441562, 10.762485], [12.727161, 2.423811, 8.755587], [10.175654, 1.93359, 7.117354], [10.177667, 8.808212, 16.634738], [5.063968, 0.943304, 14.620407], [2.502838, 0.464694, 18.269551], [2.517553, 0.459595, 12.685412], [-0.033444, -0.033462, 10.758537], [5.071403, 0.948967, 8.756558], [2.517953, 0.457093, 7.117494], [14.426372, 7.343329, 16.625504], [15.275399, 9.792578, 14.604128], [12.719126, 9.30189, 18.28155], [12.72725, 9.299221, 12.687236], [10.17518, 8.804969, 10.760552], [15.279167, 9.790308, 8.756206], [12.726885, 9.300795, 7.116864], [6.780347, 5.864023, 16.603831], [7.630407, 8.314021, 14.60856], [5.097797, 7.850314, 18.24438], [5.074038, 7.828215, 12.687408], [14.429468, 7.339013, 10.761632], [7.624028, 8.317772, 8.757045], [5.070368, 7.826049, 7.118535], [4.297673, 7.05435, 21.800784], [6.291903, 5.954278, 23.100889], [6.294425, 5.93395, 25.600534], [4.313014, 4.786238, 27.293921], [4.299698, 7.092653, 28.597995], [8.250287, 7.098139, 21.785986], [10.261622, 5.958903, 23.032893], [10.260432, 5.937348, 25.539428], [8.286227, 4.791315, 27.281388], [8.292262, 7.095002, 28.592862], [12.254409, 7.073154, 21.736745], [14.212777, 5.910187, 23.048025], [14.239185, 5.922671, 25.552635], [12.255147, 4.791487, 27.233558], [12.250547, 7.082883, 28.572491], [2.357256, 3.613672, 21.774856], [4.332671, 2.480196, 23.071783], [4.32275, 2.497797, 25.574719], [2.331341, 1.345516, 27.236885], [2.314543, 3.631691, 28.589952], [6.322282, 3.660258, 21.843831], [8.322578, 2.49828, 23.063193], [8.289666, 2.502106, 25.56669], [6.299888, 1.347026, 27.260149], [6.304374, 3.633477, 28.614951], [10.274901, 3.66938, 21.755361], [12.252031, 2.491253, 23.0198], [12.253505, 2.49539, 25.527554], [10.267556, 1.35204, 27.232763], [10.282911, 3.640622, 28.585518], [0.337315, 0.2042, 21.728612], [8.28728, 9.404333, 23.025096], [8.281259, 9.379032, 25.532414], [6.295166, 8.225015, 27.258689], [0.341524, 0.209413, 28.575875], [4.338407, 0.211429, 21.750203], [12.277809, 9.36842, 23.015342], [12.261173, 9.375026, 25.523502], [10.270546, 8.224245, 27.223742], [4.312424, 0.191853, 28.579288], [8.303527, 0.224936, 21.748231], [16.229359, 9.373292, 23.028247], [16.22759, 9.368485, 25.535254], [14.233108, 8.225871, 27.229981], [8.289741, 0.197563, 28.579065]]}}, "notes_on_the_results": {"warnings": ["One barrier is too near zero for this method to settle the type of alignment."]}, "run_times": ["HSE06 bands of a free sheet in our DFT code, on 12×12 k-points (7 atoms): 84 s on 16 vCPUs (Intel Xeon).", "HSE06 bands of a free sheet with spin–orbit coupling in our DFT code, on 12×12 k-points (7 atoms): 1,118 s on 16 vCPUs (Intel Xeon).", "r²SCAN bands of a free sheet with spin–orbit coupling in our DFT code, on 24×24 k-points (7 atoms): 52 s on 16 vCPUs (Intel Xeon).", "relaxation in r²SCAN+rVV10, in our DFT code (94 atoms): 104 s on 16 vCPUs (AMD EPYC).", "single point in r²SCAN+rVV10, in our DFT code, 3 runs (45 to 94 atoms): 22 to 45 s each on 16 vCPUs (AMD EPYC, Intel Xeon)."]}